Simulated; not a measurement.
{"formula": "SnF4", "space_group": "I4_1/amd", "property": "infrared spectrum", "method": {"name": "r²SCAN, from the harmonic vibrations at Γ and the Born charges", "program": "dft", "known_error": "In our tests of r²SCAN on 200 measured infrared and Raman lines of 41 crystals, half of the frequencies were within 1.6% and nine in ten within 7%, soft ones worst, but no intensity was compared with a measurement."}, "notes": ["By symmetry, the optical modes are 2A1g + 3B1g + B2g + 4Eg, seen in Raman spectra alone; 2A2u + 3Eu, seen in infrared spectra alone; and A1u + A2g + B1u + 2B2u, seen in neither.", "Only a few kinds of bond are examined in naming a mode's motion, so it may also stretch others.", "The lines are at their harmonic, transverse frequencies. Stability away from Γ wasn't calculated. Intensities are areas, averaged over directions and for a mole of the formula as it's written. A relative one has the largest as 100, and is null where symmetry forbids the line. Brackets give the direction of the field that is absorbed. Only the main shares of the kinetic energy are given.", "The values leave out spin–orbit coupling.", "The remaining notes are on the crystal's structure and ground state.", "The gap of a halide in r²SCAN is typically 25 to 35% too narrow, by our tests."], "values": {"infrared_active_lines": 5, "strongest_line_cm-1": 499, "its_intensity_km_per_mol": 538, "total_intensity_km_per_mol": 1178, "highest_polar_longitudinal_frequency_cm-1": 597, "lines": [{"frequency_cm-1": 100, "symmetry": "B1u", "relative_intensity": null, "raman_active": false, "kinetic_energy": "F 100%"}, {"frequency_cm-1": 114, "symmetry": "B1g", "relative_intensity": null, "raman_active": true, "kinetic_energy": "Sn 100%"}, {"frequency_cm-1": 135, "symmetry": "B2g", "relative_intensity": null, "raman_active": true, "kinetic_energy": "F 100%"}, {"frequency_cm-1": 141, "symmetry": "Eg", "relative_intensity": null, "raman_active": true, "kinetic_energy": "F 91%"}, {"frequency_cm-1": 167, "symmetry": "A2g", "relative_intensity": null, "raman_active": false, "kinetic_energy": "F 100%"}, {"frequency_cm-1": 179, "symmetry": "Eu (⊥ c)", "relative_intensity": 58, "raman_active": false, "kinetic_energy": "F 83%, Sn 17%"}, {"frequency_cm-1": 204, "symmetry": "Eg", "relative_intensity": null, "raman_active": true, "kinetic_energy": "Sn 56%, F 44%"}, {"frequency_cm-1": 213, "symmetry": "A2u (∥ c)", "relative_intensity": 59, "raman_active": false, "kinetic_energy": "F 68%, Sn 32%", "motion": "stretches Sn–F"}, {"frequency_cm-1": 299, "symmetry": "A1u", "relative_intensity": null, "raman_active": false, "kinetic_energy": "F 100%"}, {"frequency_cm-1": 301, "symmetry": "Eu (⊥ c)", "relative_intensity": 0, "raman_active": false, "kinetic_energy": "F 96%"}, {"frequency_cm-1": 317, "symmetry": "A1g", "relative_intensity": null, "raman_active": true, "kinetic_energy": "F 100%", "motion": "stretches Sn–F"}, {"frequency_cm-1": 338, "symmetry": "B2u", "relative_intensity": null, "raman_active": false, "kinetic_energy": "F 100%"}, {"frequency_cm-1": 375, "symmetry": "Eg", "relative_intensity": null, "raman_active": true, "kinetic_energy": "F 79%, Sn 21%", "motion": "stretches Sn–F"}, {"frequency_cm-1": 453, "symmetry": "B1g", "relative_intensity": null, "raman_active": true, "kinetic_energy": "F 100%", "motion": "stretches Sn–F"}, {"frequency_cm-1": 499, "symmetry": "Eu (⊥ c)", "relative_intensity": 100, "raman_active": false, "kinetic_energy": "F 82%, Sn 18%", "motion": "stretches Sn–F"}, {"frequency_cm-1": 500, "symmetry": "A2u (∥ c)", "relative_intensity": 2, "raman_active": false, "kinetic_energy": "F 93%", "motion": "stretches Sn–F"}, {"frequency_cm-1": 538, "symmetry": "B1g", "relative_intensity": null, "raman_active": true, "kinetic_energy": "F 100%", "motion": "stretches Sn–F"}, {"frequency_cm-1": 541, "symmetry": "Eg", "relative_intensity": null, "raman_active": true, "kinetic_energy": "F 87%", "motion": "stretches Sn–F"}, {"frequency_cm-1": 565, "symmetry": "A1g", "relative_intensity": null, "raman_active": true, "kinetic_energy": "F 100%"}, {"frequency_cm-1": 589, "symmetry": "B2u", "relative_intensity": null, "raman_active": false, "kinetic_energy": "F 100%", "motion": "stretches Sn–F"}]}, "structure": {"origin_choice": 2, "cell": {"a": 6.36, "c": 5.83}, "sites": [["Sn", "4a", 0, 0.75, 0.125], ["F", "16h", 0, 0.0574, 0.1915]], "relaxed_in": "r²SCAN", "starting_structure": "a calculated one from the Open Quantum Materials Database"}, "ground_state": {"method": "r²SCAN", "program": "dft", "energy_above_hull_meV_per_atom": 7, "magnetic_order": "none"}, "notes_on_the_results": {"notes": ["The Born charges, as means over directions and each element's atoms, are 4.12 for Sn and −1.03 for F. A line's dipole needn't follow from the mean Born charges, since their principal values run from −1.61 to −0.68 for F.", "The remaining notes are on the crystal's structure and ground state.", "The crystal lies 7 meV per atom above another structure of this formula, a measured one (COD 1528582) in space group I4/mmm."]}, "run_times": {"this_property": ["r²SCAN DFPT Γ-point phonons, permittivity and Born charges with their ground state (10 atoms, 72 k-points, further k-points of its own for the field's response): 53 s on 4 vCPUs (Intel Xeon)."]}}